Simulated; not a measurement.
{"property": "adsorption energy", "adsorbate": "H2O2", "adsorbate_name": "hydrogen peroxide", "adsorbate_formula": "H2O2", "surface": "θ-TaN(0001), with a full layer of NH in the places of the next N", "series": ["Adsorption of oxidants on θ-TaN(0001), with a full layer of NH in the places of the next N, changing the oxidant", "Adsorption of H2O2 on NHx-ended nitrides, changing the nitride"], "definition": "The energy of the slab with one adsorbate, less those of the relaxed clean slab and the free adsorbate, so that a negative one means binding. It has no zero-point, thermal or spin–orbit term.", "method": "Plane-wave PAW DFT, with a dipole correction and Gaussian smearing of 0.2 eV, extrapolated to none. r²SCAN+rVV10 relaxed the slabs at a cutoff of 570 eV with a shifted 2×2 mesh, and their energies are single points with a shifted 3×3 mesh. rev-vdW-DF2 and vdW-DF2 each relaxed the lowest structure and its references again, with no search of its own (so a looser form may be lower in it) and with the slab scaled to its own lattice, at 510 eV (570 for vdW-DF2). The free adsorbate is in a box, at Γ with 0.01 eV of smearing. The DFT code's cutoffs are the middle of a smooth edge, and its single points have its search for lower electronic states. The slab's runs have no spin.", "slab": "The slab was cut from the bulk crystal, with 7 atomic layers, and Ta outermost on both sides. The lowest 3 are held at the bulk's places. Its cell has 48 Ta, 48 N and 12 H, and one adsorbate on one side, which is 1.12 per nm².", "search": "The learned potential PET-MAD with D3 and another learned potential proposed poses from 208 starts and 48 further moves. DFT took a few steps in 10 trials, and went on to relax 4. The search was for the whole molecule, and didn't look for its reactions, whose products may lie much lower. Starts were put in contact, so a barrier may lie between the gas and a structure here.", "known_errors": "This sort of face wasn't checked against measurements. On others r²SCAN+rVV10 mostly bound small adsorbates too strongly, with mean errors of 23% for atoms, radicals and CO on bare metals, 31% for other molecules there and 41% on bare conducting compounds. Against the RPA on its own structures, on Cu, Ru, Mo and TiN, r²SCAN+rVV10 bound molecules more strongly by 0.42 eV on average (44%, in 38 cases), and atoms and radicals by 0.45 eV (12%, in 17). rev-vdW-DF2 did so by 21% and 13%. In 70 random cases, two searches that were at least as thorough as this one differed by over 0.05 eV in five (by up to 1.2 eV, or about 50%), and in a sixth only one of them found a minimum with the molecule whole. So a lower structure is missed in a few per cent or more. In 25 cases, 1.3 to 2 times the area moved the energy by 0.02 eV on average (1%), and 0.19 at most. On ten metallic faces two more held layers moved CO's and O's energies by 0.06 eV on average (2%), and by 0.13 at most.", "notes": ["θ-TaN has the structure of WC, and isn't the usual hexagonal phase, ε. Barrier films are mostly cubic or amorphous. The full, ordered layer is an idealised ending."], "adsorption_energy_eV": {"r²SCAN+rVV10": -0.47, "rev-vdW-DF2": -0.38, "vdW-DF2": -0.33}, "agreement": "The 3 functionals agree on the sign. They span 0.14 eV, or 30% of r²SCAN+rVV10's value.", "in_r²SCAN+rVV10": {"geometry": {"about": "A bond here is a distance within 0.4 Å of the sum of two covalent radii, or 0.3 Å with H.", "binding": "No atom of it is within bonding distance of the surface. It donates 1 hydrogen bond and accepts 1 hydrogen bond.", "hydrogen_bonds_ang": [{"adsorbate O–H···N": 2.09}, {"surface N–H···O": 2.17}], "height_of_its_lowest_O_over_the_outermost_N_ang": 2.46, "its_most_changed_bonds_free_and_adsorbed_ang": {"O–H": [[0.966, 0.982], [0.965, 0.966]], "O–O": [[1.451, 1.453]]}, "largest_move_in_the_slab_but_for_H_ang": {"N": 0.02}, "shortest_distance_to_its_periodic_images_ang": 8.81}, "parts_of_the_energy_eV": {"straining_the_slab": 0.07, "straining_the_adsorbate": 0.01, "joining_the_two_in_those_shapes": -0.55}, "rVV10's_term_within_the_whole_eV": -0.15, "bader_charges_e": {"net_on_the_adsorbate's_atoms": -0.03, "at_its_closest_bonds_before_and_after": {"adsorbate H (which had bonds to 1 O)": [0.57, 0.6], "surface N (which had bonds to 1 H and 3 Ta)": [-1.43, -1.47], "surface H (which had bonds to 1 N)": [0.35, 0.39], "adsorbate O (which had bonds to 1 H and 1 O)": [-0.57, -0.59]}}, "dipole_of_the_free_adsorbate_debye": 1.75, "work_function_clean_and_covered_eV": [2.97, 3.33], "d_band_centre_of_the_clean_site_from_the_fermi_level_eV": {"Ta": 2.13}, "vibrations": {"about": "Harmonic and unscaled. The slab is fixed. Modes against the surface are rough, and those under 100 cm⁻¹ aren't listed.", "free_per_cm": [3758, 3757, 1439, 1333, 942, 377], "adsorbed_per_cm": [3748, 3465, 1472, 1347, 929, 597, 265, 205, 120], "change_of_zero_point_energy_on_adsorption_eV": 0.05}, "structure": {"about": "In Å, from the slab's nearest atom, with z along the outward normal.", "cell_ang": [[10.15, 0.0, 0.0], [-5.075, 8.79, 0.0], [0.0, 0.0, 28.0]], "adsorbate": ["O 0.41 -0.50 2.07", "O 0.93 -1.72 1.47", "H -0.39 -0.84 2.49", "H 0.78 -1.54 0.52"], "nearest_atoms_of_the_slab": ["H 0.00 0.00 0.00", "H 0.04 -3.32 0.02", "H 2.74 -1.72 0.02", "N 0.09 -0.25 -0.98", "N 0.09 -3.21 -0.99", "N 2.65 -1.73 -0.99", "Ta -0.75 -1.73 -2.21", "Ta 1.78 -0.27 -2.22", "H -2.46 -1.73 0.03", "H 2.62 1.20 0.02", "Ta 1.78 -3.19 -2.22", "N -2.45 -1.73 -0.99", "N 2.63 1.20 -0.99", "H 2.64 -4.66 0.02", "H 0.09 2.67 0.01", "H -2.44 1.22 0.02"]}}, "as_the_other_functionals_relaxed_it": {"rev-vdW-DF2": {"lattice_longer_by_percent": 0.3, "distance_from_its_H_to_Ta_ang": 3.16}, "vdW-DF2": {"lattice_longer_by_percent": 2.7, "binding": "No atom of it is within bonding distance of the surface. It donates 1 hydrogen bond.", "distance_from_its_H_to_H_ang": 1.96}}, "orbital_levels_from_the_vacuum_eV": {"about": "An empty level within 1.2 eV of the vacuum is left out.", "r²SCAN+rVV10": {"free_adsorbate": {"highest_filled": -6.84}}}, "runs_below": "They are those on the slab with its adsorbate, and any that ran out of memory. The references' had like inputs, and are left out with their warnings. The first steps were stopped after six on purpose, which the DFT code can call a failure.", "run_times": ["relaxations with a learned potential, and not DFT (112 atoms): 24 s on one shared H100.", "search for poses with the learned potential PET-MAD-S 1.6.0 and D3 (112 atoms): 912 s on 16 vCPUs (Intel Xeon).", "r²SCAN+rVV10 first steps from several poses in the DFT code, 3 runs (112 atoms): 448 to 1,570 s each on 8 vCPUs (AMD EPYC, Intel Xeon).", "r²SCAN+rVV10 relaxation, 2 runs (112 atoms): 356 to 624 s each on 8 vCPUs (AMD EPYC, Intel Xeon).", "r²SCAN+rVV10 forces at displaced structures, for vibrations, in the DFT code (112 atoms): 1,590 s on 8 vCPUs (AMD EPYC).", "run in the DFT code that needed more memory, 2 runs: 1,014 to 1,082 s each on 8 vCPUs (AMD EPYC, Intel Xeon).", "r²SCAN+rVV10 single point (112 atoms): 383 s on 16 vCPUs (AMD EPYC).", "r²SCAN+rVV10 single point (112 atoms): 717 s on 8 vCPUs (Intel Xeon).", "rev-vdW-DF2 relaxation (112 atoms): 196 s on 8 vCPUs (Intel Xeon).", "rev-vdW-DF2 single point (112 atoms): 292 s on 8 vCPUs (Intel Xeon).", "vdW-DF2 relaxation (112 atoms): 264 s on 8 vCPUs (AMD EPYC).", "vdW-DF2 single point (112 atoms): 143 s on 8 vCPUs (AMD EPYC)."]}